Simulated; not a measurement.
{"formula": "AgMo6Te6", "space_group": "C2/m", "property": "Bader charges", "method": {"name": "r²SCAN+rVV10, with Bader's analysis of the density", "program": "our DFT code", "known_error": "In our tests on over 100 crystals, our DFT code's and VASP's mean charges of an element differed by 0.01 e in the median, and by about 0.3 e at most, in perchlorates, where our DFT code's match a calculation with all the electrons."}, "notes": ["A Bader charge is not an oxidation state: in a salt it's usually smaller, and in an alloy it also counts how the atoms share the space.", "Our own script averages the atoms' charges, and gives any maximum of the density on a bond between two like atoms of a non-metal or metalloid to those atoms.", "Electrons between the atoms, as in an electride, count as an atom's unless the density has a maximum there.", "The values leave out spin–orbit coupling."], "values": {"mean_charges_e": {"Ag": 0.21, "Mo": 0.47, "Te": -0.51}, "mean_basin_volumes_Å3": {"Ag": 20.1, "Mo": 15.2, "Te": 35.8}}, "structure": {"cell": {"a": 17.676, "b": 4.57, "c": 9.269, "beta": 119.44}, "sites": [["Ag", "2a", 0, 0, 0], ["Mo", "4i", 0.1532, 0, 0.3784], ["Mo", "4i", 0.2841, 0, 0.6861], ["Mo", "4i", 0.3143, 0, 0.4341], ["Te", "4i", 0.1148, 0, 0.6389], ["Te", "4i", 0.1822, 0, 0.1006], ["Te", "4i", 0.46, 0, 0.7498]], "relaxed_in": "r²SCAN+rVV10", "starting_structure": "a measured one from the Crystallography Open Database"}, "ground_state": {"method": "r²SCAN+rVV10", "program": "our DFT code", "energy_above_hull_meV_per_atom": 0, "magnetic_order": "none"}, "run_times": {"this_property": ["Our DFT code, r²SCAN+rVV10 single point with Bader charges (13 atoms, 288 k-points): 24 s on 16 vCPUs (AMD EPYC)."]}}